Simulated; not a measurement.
{"material": "amorphous Hf₃₉Zr₃₂Al₂₉ oxide", "family": "amorphous high-κ oxides", "design": {"base": "Hf", "second": "Al", "second_percent": 29, "third": "Zr", "third_percent": 32, "fourth": null, "fourth_percent": 0, "nitrogen": 0}, "nominal_atomic_percent": {"Al": 10.16, "Hf": 13.66, "O": 64.97, "Zr": 11.21}, "method": "One cell of this glass, which learned potentials quenched from the melt and DFT then relaxed. One cell's values scatter about the glass's. Springs kept the hot anions from pairing. So fast a quench leaves more disorder than a real glass has, and the composition may really crystallise or unmix. VASP then calculated the cells in r²SCAN+rVV10 at one k-point, without spin. A cell counts as relaxed if no force is over 0.15 eV/Å. A learned potential proposes how the ions follow a strain or a field, and directions in which it slides are pinned. That can leave one cell's modulus a fifth too high. The moduli are Voigt's averages, an upper bound. Neighbours are counted within 1.32 times the cation's usual distance to its three nearest anions, and their means are over the cations. The mean bond length averages each kind of bond's median. The formation energy is from the elements' crystals and molecules, whose runs had their own cutoff and k-meshes, with no correction. The electrons' responses are plain r²SCAN's. The spectrum is of independent electrons on a finer mesh, with the empty bands raised by HSE06's shift. Tauc's line is fitted where α is 30,000 to 200,000 per cm, and no gap is given where it ends well below the cells' lowest transitions. The index is at 633 nm, from ε∞ in a finite field, with that spectrum's dispersion.", "check_against_measurements": {"summary": "Against measurements on dense films and bulk glasses of oxides and oxynitrides, this method's mean error, and its root-mean-square error in a change, were: density 1% low and 5% (45 cases); Young's modulus 18% low and 21% (29 cases); index 1% high and 3% (34 cases); dielectric constant κ 3% low and 37% (76 cases); Tauc gap 13% low and 23% (31 cases, and 1 with no value). Over amorphous materials of all sorts, they were 1% high and 2% for 50 bond lengths, and 1% high and 13% for 53 coordination numbers. No formation energy or thermal conductivity was compared.", "properties": {"density": {"bar": "met", "least_change_taken_as_resolved": "12%"}, "Young's modulus": {"bar": "missed, with an error in a change of 21% (23% among films), against a bar of 11% and 64% for predicting no change", "least_change_taken_as_resolved": "26%"}, "refractive index": {"bar": "missed, with an error in a change of 4.1% among films, against a bar of 3.5% and 19% for predicting no change", "least_change_taken_as_resolved": "7%"}, "dielectric constant κ": {"bar": "missed, with an error in a change of 37% (45% among films), against a bar of 15% and 90% for predicting no change", "least_change_taken_as_resolved": "57%"}, "Tauc gap": {"bar": "missed, with an error in a change of 23%, against a bar of 9% and 39% for predicting no change", "least_change_taken_as_resolved": "26%"}, "mean bond length": {"bar": "missed, with an error in a change of 2.7% among films, against a bar of 2% and 22% for predicting no change", "least_change_taken_as_resolved": "4%"}, "mean coordination number": {"bar": "missed, with an error in a change of 13% (15% among films), against a bar of 10% and 69% for predicting no change", "least_change_taken_as_resolved": "17%"}}}, "known_limit": "In the comparison with measurements, five of nine films with much La or Zr had a calculated κ of 1.6 to 1.8 times the measured one, though two of LaLuO₃ had a third too little. So a rise in κ that comes from adding either may not be real.", "atoms_in_the_cell": {"Al": 10, "Hf": 13, "O": 63, "Zr": 11}, "density_g_per_cm3": 6.63, "youngs_modulus_gpa": 151.53, "mean_coordination": 5.853, "mean_bond_length_angstrom": 2.04, "formation_energy_ev_per_atom": -3.592, "static_dielectric_constant": 16.179, "refractive_index": 2.025, "tauc_gap_ev": 5.523, "bulk_modulus_gpa": 137.366, "shear_modulus_gpa": 57.566, "electronic_dielectric_constant": 3.988, "hse06_gap_between_levels_at_gamma_ev": 5.417, "failures": [], "structure_from_the_learned_potential": {"cubic_cell_side_angstrom": 10.486, "positions_angstrom": {"Al": [[6.855, 6.571, 3.629], [6.858, 2.899, 5.33], [1.818, 6.295, 4.041], [7.085, 3.996, 2.015], [6.491, 8.61, 6.887], [9.116, 8.667, 2.867], [2.792, 0.185, 9.618], [5.676, 0.236, 8.828], [8.808, 10.448, 8.297], [0.19, 0.005, 0.63]], "Hf": [[4.613, 5.45, 9.911], [3.993, 4.641, 2.668], [5.109, 5.643, 6.641], [7.434, 0.562, 1.268], [3.95, 2.807, 7.265], [3.069, 8.328, 7.401], [9.339, 4.29, 4.599], [9.997, 6.152, 1.221], [1.849, 2.554, 4.165], [7.769, 5.99, 8.839], [5.68, 8.087, 1.022], [3.94, 0.806, 2.17], [1.477, 0.631, 6.861]], "O": [[1.699, 9.594, 8.342], [0.097, 9.245, 2.056], [10.123, 1.044, 7.505], [6.038, 1.105, 10.31], [2.318, 4.563, 3.962], [8.145, 5.975, 4.746], [3.906, 7.105, 0.378], [0.274, 6.022, 5.141], [3.771, 2.687, 3.144], [5.513, 1.837, 8.023], [2.536, 1.58, 8.396], [9.366, 8.914, 7.366], [2.787, 6.976, 5.538], [8.76, 4.695, 1.942], [3.218, 4.649, 6.641], [0.99, 7.203, 0.062], [0.869, 3.94, 8.418], [6.351, 6.611, 10.199], [4.2, 6.691, 8.148], [3.295, 1.528, 0.359], [4.189, 9.407, 1.377], [7.955, 9.949, 2.964], [8.286, 3.517, 6.241], [5.979, 1.055, 2.55], [8.223, 1.647, 8.791], [6.042, 4.705, 8.376], [8.466, 4.125, 9.169], [9.722, 9.805, 9.744], [6.941, 6.938, 7.233], [5.416, 3.701, 5.93], [0.018, 3.161, 3.296], [4.823, 8.723, 6.331], [3.431, 6.579, 2.988], [5.49, 6.485, 4.919], [3.655, 3.86, 8.999], [0.881, 6.649, 2.563], [7.763, 2.645, 0.977], [1.513, 7.055, 7.846], [0.294, 3.607, 5.962], [4.178, 9.788, 8.83], [9.939, 8.605, 4.464], [1.841, 9.801, 0.379], [2.408, 8.668, 3.335], [0.623, 1.806, 0.06], [9.55, 6.277, 7.585], [5.912, 8.022, 3.036], [7.01, 9.313, 0.392], [0.593, 1.05, 5.031], [1.978, 0.923, 2.891], [6.008, 5.245, 2.725], [6.744, 1.2, 5.492], [2.111, 9.5, 5.828], [8.383, 7.172, 2.395], [9.425, 0.906, 1.541], [7.574, 3.359, 3.76], [6.995, 9.831, 8.051], [7.384, 8.721, 5.372], [9.038, 6.962, 10.061], [3.218, 4.557, 0.873], [0.51, 4.382, 0.621], [2.82, 1.931, 5.861], [4.445, 10.131, 4.016], [5.84, 4.072, 0.534]], "Zr": [[6.701, 2.899, 9.506], [2.06, 3.219, 10.132], [9.584, 2.995, 7.779], [10.483, 7.977, 8.913], [1.004, 9.884, 3.977], [9.07, 7.45, 5.91], [4.142, 8.102, 4.335], [1.33, 5.282, 6.859], [9.815, 2.893, 1.392], [6.444, 10.281, 4.245], [2.318, 8.0, 1.36]]}}, "structure_relaxed_by_dft": {"cubic_cell_side_angstrom": 10.485, "positions_angstrom": {"Al": [[6.845, 6.581, 3.635], [6.862, 2.892, 5.335], [1.808, 6.295, 4.037], [7.083, 4.007, 2.017], [6.486, 8.616, 6.88], [9.106, 8.665, 2.86], [2.794, 0.187, 9.618], [5.679, 0.232, 8.837], [8.811, 10.447, 8.301], [0.198, 0.008, 0.629]], "Hf": [[4.614, 5.458, 9.905], [3.989, 4.64, 2.674], [5.113, 5.634, 6.645], [7.437, 0.571, 1.262], [3.95, 2.8, 7.261], [3.065, 8.329, 7.408], [9.339, 4.29, 4.585], [10.003, 6.155, 1.21], [1.843, 2.554, 4.174], [7.774, 5.987, 8.823], [5.704, 8.07, 1.033], [3.939, 0.798, 2.171], [1.473, 0.631, 6.86]], "O": [[1.701, 9.6, 8.349], [0.085, 9.245, 2.049], [10.116, 1.043, 7.505], [6.03, 1.11, 10.316], [2.321, 4.566, 3.97], [8.137, 5.979, 4.739], [3.922, 7.096, 0.393], [0.27, 6.018, 5.127], [3.763, 2.688, 3.141], [5.513, 1.83, 8.026], [2.544, 1.574, 8.394], [9.365, 8.912, 7.368], [2.766, 6.969, 5.541], [8.773, 4.698, 1.971], [3.226, 4.644, 6.657], [0.996, 7.212, 0.066], [0.892, 3.924, 8.402], [6.36, 6.602, 10.192], [4.2, 6.689, 8.148], [3.298, 1.525, 0.358], [4.2, 9.391, 1.386], [7.958, 9.956, 2.953], [8.291, 3.512, 6.232], [5.972, 1.051, 2.548], [8.234, 1.641, 8.817], [6.055, 4.711, 8.368], [8.471, 4.122, 9.169], [9.729, 9.801, 9.744], [6.938, 6.946, 7.227], [5.42, 3.694, 5.939], [0.021, 3.155, 3.295], [4.818, 8.712, 6.326], [3.424, 6.581, 2.986], [5.477, 6.47, 4.915], [3.679, 3.852, 9.002], [0.874, 6.65, 2.563], [7.761, 2.653, 0.985], [1.522, 7.051, 7.862], [0.303, 3.611, 5.948], [4.18, 9.781, 8.83], [9.924, 8.6, 4.456], [1.85, 9.807, 0.384], [2.398, 8.666, 3.337], [0.633, 1.799, 0.06], [9.552, 6.266, 7.574], [5.908, 8.049, 3.063], [7.0, 9.32, 0.383], [0.576, 1.049, 5.038], [1.978, 0.918, 2.899], [6.002, 5.274, 2.702], [6.759, 1.191, 5.498], [2.106, 9.496, 5.832], [8.349, 7.182, 2.382], [9.432, 0.914, 1.534], [7.55, 3.371, 3.759], [6.997, 9.836, 8.044], [7.384, 8.72, 5.367], [9.041, 6.95, 10.052], [3.217, 4.559, 0.876], [0.506, 4.392, 0.605], [2.815, 1.923, 5.861], [4.429, 10.138, 4.02], [5.848, 4.073, 0.532]], "Zr": [[6.693, 2.901, 9.504], [2.069, 3.218, 10.125], [9.586, 2.997, 7.782], [10.484, 7.972, 8.916], [0.993, 9.887, 3.98], [9.061, 7.45, 5.901], [4.127, 8.103, 4.339], [1.335, 5.289, 6.845], [9.815, 2.896, 1.385], [6.438, 10.28, 4.237], [2.335, 8.002, 1.368]]}}, "run_times": ["melt and quench on the learned potential PET-MAD-S 1.6 (with VASP's single points, to correct its pressure), 6 runs (97 to 100 atoms): 3,409 to 7,644 s each on 4 vCPUs (AMD EPYC, Intel Xeon).", "r²SCAN+rVV10 relaxation in VASP, 6 runs (97 to 100 atoms): 330 to 1,892 s each on 16 vCPUs (AMD EPYC, Intel Xeon).", "r²SCAN response to a field in VASP, 4 runs (97 to 100 atoms): 1,641 to 1,850 s each on 16 vCPUs (AMD EPYC).", "r²SCAN+rVV10 force constants in VASP, 4 runs (97 to 100 atoms): 503 to 866 s each on 16 vCPUs (AMD EPYC, Intel Xeon).", "r²SCAN+rVV10 elastic constants in VASP, 6 runs (97 to 100 atoms): 813 to 1,381 s each on 16 vCPUs (AMD EPYC, Intel Xeon).", "HSE06 levels in VASP, 4 runs (97 to 100 atoms): 158 to 383 s each on 16 vCPUs (AMD EPYC).", "r²SCAN optical spectrum in VASP, 4 runs (97 to 100 atoms): 635 to 931 s each on 16 vCPUs (AMD EPYC, Intel Xeon)."]}